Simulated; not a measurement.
{"formula": "Ca3YNi8", "space_group": "R3m", "property": "relaxed structure and formation energy", "method": {"name": "r²SCAN", "program": "dft", "known_error": "On magnetic metals in our tests, it missed measured formation enthalpies by 0.08 eV per atom and volumes by 2% on average. Its competing phases and elements may have used any of our builds. Put on one zero, their energies agreed within 0.13 meV per atom in nine of ten, but about one magnetic run in fifty ended in another state."}, "notes": ["A learned potential took the relaxation's first steps, and DFT finished it. No distortion of lower symmetry was looked for, except any that an order of spins or orbitals brings, so the crystal may be unstable against one.", "The hull is built from a list of measured and predicted phases of these elements, in the same method. Most of those were relaxed by a learned potential and then loosely by DFT, which in a few left the potential's cell as it was.", "In our tests the cohesive energies of 22 transition metals missed by 0.4 eV per atom on average, and a compound carries its elements' errors in proportion.", "The states at the Fermi level are averaged over about 0.1 eV.", "A label such as Ca1 counts that element's sites, in the structure's order.", "The formation energy is relative to fcc Ca, hcp Y (ferromagnetic in r²SCAN, unlike the real metal; the moments lower that metal by about 40 meV per Y atom) and ferromagnetic fcc Ni.", "Our list of phases has no other structure of this formula, so none was compared."], "caution": "Some of these results are doubtful; see the notes after them.", "structure": {"cell": {"a": 5.035, "c": 24.662}, "sites": [["Ca", "3a", 0, 0, 0], ["Ca", "3a", 0, 0, 0.1237], ["Ca", "3a", 0, 0, 0.4955], ["Y", "3a", 0, 0, 0.6219], ["Ni", "3a", 0, 0, 0.3102], ["Ni", "3a", 0, 0, 0.8102], ["Ni", "9b", 0.1652, 0.8348, 0.8947], ["Ni", "9b", 0.1681, 0.8319, 0.3924]], "relaxed_in": "r²SCAN", "before_relaxation": {"source": "a calculated one from the Alexandria database", "space_group": "R3m", "cell": {"a": 5.089, "c": 24.881}, "sites": [["Ca", "3a", 0, 0, 0], ["Ca", "3a", 0, 0, 0.1237], ["Ca", "3a", 0, 0, 0.4956], ["Y", "3a", 0, 0, 0.622], ["Ni", "3a", 0, 0, 0.3102], ["Ni", "3a", 0, 0, 0.8102], ["Ni", "9b", 0.1653, 0.8347, 0.8948], ["Ni", "9b", 0.1681, 0.8319, 0.3924]]}}, "values": {"formation_energy_eV_per_atom": -0.181, "energy_above_hull_meV_per_atom": 22, "cohesive_energy_eV_per_atom": 4.15, "band_gap_eV": 0.0, "states_at_fermi_level_per_eV_per_atom": 0.94, "unenhanced_sommerfeld_coefficient_mJ_per_K2_per_mol_of_atoms": 2.22, "density_g_per_cm3": 6.24, "volume_Å3_per_atom": 15.04, "magnetic_order": "ferromagnetic", "kind_of_order_is_decided_in_this_method": false, "net_moment_μB_per_formula_unit": 1.38, "dimensions_of_bonding": 3, "is_polar": true, "nearest_neighbours_Å": {"Ni–Ni": 2.5, "Ca–Ni": 2.91, "Y–Ni": 2.93}, "neighbours": {"Ca1": "12 Ni (6 at 2.91, 3 at 2.96 and 3 at 2.97 Å), 1 Ca at 3.05 Å and 3 Y at 3.11 Å", "Ca2": "12 Ni (3 at 2.95, 3 at 2.96 and 6 at 2.98 Å) and 4 Ca (1 at 3.05 and 3 at 3.06 Å)", "Ca3": "12 Ni (3 at 2.93, 3 at 2.94 and 6 at 3.00 Å), 3 Ca at 3.06 Å and 1 Y at 3.12 Å", "Y": "12 Ni (6 at 2.93, 3 at 2.94 and 3 at 2.96 Å) and 4 Ca (3 at 3.11 and 1 at 3.12 Å)", "Ni1": "6 Ni at 2.50 Å, 3 Y at 2.96 Å and 3 Ca at 2.96 Å [icosahedron]", "Ni2": "6 Ni at 2.53 Å and 6 Ca (3 at 2.94 and 3 at 2.95 Å) [icosahedron]", "Ni3": "6 Ni (3 at 2.50, 1 at 2.53 and 2 at 2.54 Å), 2 Y at 2.93 Å and 4 Ca (1 at 2.96, 1 at 2.97 and 2 at 3.00 Å) [icosahedron]", "Ni4": "6 Ni (3 at 2.50, 1 at 2.53 and 2 at 2.54 Å), 5 Ca (2 at 2.91, 1 at 2.93 and 2 at 2.98 Å) and 1 Y at 2.94 Å [icosahedron]"}, "lowest_mixture_of_other_formulas": [{"formula": "CaNi", "space_group": "R-3m", "share_of_atoms": 0.5, "formation_energy_eV_per_atom": -0.114, "structure_is_from": "Alexandria"}, {"formula": "YNi5", "space_group": "P6/mmm", "share_of_atoms": 0.5, "formation_energy_eV_per_atom": -0.292, "structure_is_from": "the Materials Project"}], "energy_above_that_mixture_meV_per_atom": 22}, "notes_on_the_results": {"notes": ["The relaxed crystal is itself among the listed phases, one from Alexandria.", "The magnetic order is undecided, since the lowest states are too close to rank with confidence. DFT often gives a metal weak moments that the real one lacks, so this one's may not be real."]}, "run_times": {"relaxation_and_ground_state": ["The learned potential PET-OMat, first guess at the structure, which DFT may not use (12 atoms): 10 s on 4 vCPUs (AMD EPYC).", "r²SCAN single point, 12 runs (12 atoms): from 16 s (64 k-points, spin-polarised) to 67 s (500 k-points) on 4 vCPUs, summing to 7.4 min.", "r²SCAN relaxation (12 atoms, 242 k-points, spin-polarised, 4 steps): 1.8 min on 4 vCPUs (Intel Xeon Platinum 8175M).", "r²SCAN single point with band energies (12 atoms, 500 k-points, bands at 150 k-points, spin-polarised): 2.5 min on 4 vCPUs (AMD EPYC).", "Together these used 47 vCPU-minutes."]}}